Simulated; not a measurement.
{"formula": "GaCr4S8", "space_group": "F-43m", "property": "plasma frequency and Fermi velocity", "method": {"name": "r²SCAN", "program": "The DFT code and BoltzTraP2 26.3.1", "known_error": "In our tests on 28 metals, its plasma frequencies missed the measured ones by 13% in the median and were mostly too high, most of all in the magnets Fe and FeSn, at 1.7 and 2.6 times the measured."}, "notes": ["BoltzTraP2 interpolated the bands from 84 irreducible k-points. The sums over the Fermi surface are at 300 K, without spin–orbit coupling. The plasma frequency is Drude's, unscreened. All electrons are taken to have one mean free path λ, which isn't calculated. Correlations that make electrons heavier are left out.", "These are the figures of the magnetic order that is given, and can change much with that order.", "The remaining notes are on the crystal's structure and ground state.", "Without a U, r²SCAN can turn an insulating sulfide or selenide with moments into a metal, as r²SCAN did GaV₄S₈ in our tests, though most such metals had no gap in HSE06 either.", "r²SCAN can give a metal moments that are too large, or that the real one lacks, and can choose the wrong order."], "structure": {"cell": {"a": 9.879}, "sites": [["Ga", "4a", 0, 0, 0], ["Cr", "16e", 0.3825, 0.3825, 0.3825], ["S", "16e", 0.134, 0.134, 0.134], ["S", "16e", 0.6189, 0.6189, 0.6189]], "relaxed_in": "r²SCAN", "starting_structure": "a calculated one from the Materials Project"}, "values": {"plasma_frequency_eV": 0.77, "rms_fermi_velocity_1e5_m_per_s": 0.7, "resistivity_times_mean_free_path_1e-16_ohm_m2": 60.7, "spin_polarisation_of_current_percent": 100}, "ground_state": {"method": "r²SCAN", "program": "dft", "energy_above_hull_meV_per_atom": 13, "magnetic_order": "ferromagnetic"}, "notes_on_the_results": {"notes": ["The mean plasma frequency is 0.77 eV for the majority spin and 0.00 eV for the minority spin, which add in squares. In these sums the two spins have 0.87 and 0.00 states per eV and atom. With one relaxation time, the current's spin polarisation is 100%, in favour of the majority spin.", "The remaining notes are on the crystal's structure and ground state.", "The ground state's Fermi level lies less than 0.1 eV below a gap of about 0.5 eV, with 1 hole between them for every 13 atoms."]}, "run_times": {"this_property": ["r²SCAN single point with band energies, 5 runs (13 atoms, 8×8×8 k-mesh, spin-polarised): from 17 s (bands at 20 k-points) to 76 s (bands at 320 k-points) on 16 vCPUs (AMD EPYC), summing to 3.4 min.", "BoltzTraP2, band interpolation and Boltzmann transport, 3 runs (13 atoms): from 3 s (8 bands, 45 irreducible k-points) to 8 s (8 bands, 84 irreducible k-points) on 4 vCPUs (Intel Xeon), summing to 15 s.", "Together these used 55 vCPU-minutes."]}}